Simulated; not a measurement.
{"formula": "Co2NiSi", "space_group": "Fm-3m", "property": "magnetic moments under pressure", "method": {"name": "r²SCAN, from cells of slightly less and more volume with the shape and atoms relaxed, at 0 K", "program": "dft", "known_error": "In our tests of r²SCAN on three strongly magnetic metals, the net moment's fall with pressure was within 12% of the measured one in two of them, but three times too small in YFe₂, and in 29 crystals whose d ln m/d ln V was 1 or more, another meta-GGA found no magnetic order in half, and typically differed by a factor of two in the rest."}, "notes": ["The remaining notes are on the crystal's structure and ground state.", "r²SCAN puts the magnetic metals Cr, Fe and Co too low in energy beside many of their compounds, so one that has been made can seem unstable, most of all where that element is among its competing phases.", "r²SCAN can give a metal moments that are too large, or that the real one lacks, and can choose the wrong order."], "values": {"log_moment_slope_with_log_volume": 1.27, "hydrostatic_bulk_modulus_GPa": 219}, "structure": {"cell": {"a": 5.535}, "sites": [["Co", "8c", 0.25, 0.25, 0.25], ["Ni", "4a", 0, 0, 0], ["Si", "4b", 0.5, 0.5, 0.5]], "relaxed_in": "r²SCAN", "starting_structure": "a calculated one from the Alexandria database"}, "ground_state": {"method": "r²SCAN", "program": "dft", "energy_above_hull_meV_per_atom": 72, "magnetic_order": "ferromagnetic"}, "notes_on_the_results": {"notes": ["With 2% less and more volume (steps of 0.02 in ln V), and the shape and atoms relaxed, in the same magnetic order, the pressure changes by +4.60 and −4.16 GPa, which is a bulk modulus of 219 GPa.", "The integral of the spin density's size, which is 0.97 μB per atom, changes by −2.50% when squeezed and by +2.59% when stretched, so d ln m/d ln V is 1.27. The net moment changes by −0.081 and +0.085 μB per formula unit."]}, "run_times": {"this_property": ["r²SCAN relaxation in a fixed cell, 3 runs (4 atoms, 17×17×17 k-mesh, spin-polarised, 1 step): 7 to 9 s each on 16 vCPUs (Intel Xeon), summing to 24 s."]}}